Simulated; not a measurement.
{"formula": "Ba3TiO5", "space_group": "I4/mcm", "property": "effective masses", "method": {"name": "r²SCAN without spin–orbit coupling or phonons, as the bare bands' conductivity masses, averaged over each edge's carriers at 300 K", "program": "The DFT code and BoltzTraP2 26.3.1", "known_error": "In our tests against HSE06 with spin–orbit coupling, r²SCAN's mean masses were 8% off for the electrons of 12 semiconductors and 13% off for the holes of nine, which were mostly too light."}, "notes": ["A carrier's mass is the harmonic mean over directions.", "The distance to the next band is the least at one k-point, among the states within 0.1 eV of the edge.", "Values are capped at 50 mₑ. A heavier mass is only rough, and the interpolation's noise can make it far too light.", "Coordinates of k are in the reciprocal axes of the conventional cell.", "The remaining notes are on the crystal's structure and ground state.", "In a wide-gap oxide of Ti, V, Nb, Ta, Mo or W, the gap in r²SCAN is typically 0 to 15% below the measured edge of absorption, by our tests."], "values": {"electron_mass_mₑ": 1.5, "electron_masses_by_direction_mₑ": {"in the ab plane": 1.8, "along c": 1.1}, "electron_density_of_states_mass_mₑ": 1.9, "effective_density_of_conduction_states_at_300_K_per_cm3": 6.8e+19, "conduction_bottom_at": "zone-boundary point k = (0, 0, 1)", "distance_to_the_next_conduction_band_eV": 0.46, "hole_mass_mₑ": 1.4, "hole_masses_by_direction_mₑ": {"in the ab plane": 0.97, "along c": "over 50"}, "hole_density_of_states_mass_mₑ": 8.3, "effective_density_of_valence_states_at_300_K_per_cm3": 6e+20, "valence_top_at": "Γ", "distance_to_the_next_valence_band_eV": 0.0}, "structure": {"cell": {"a": 7.31, "c": 11.894}, "sites": [["Ba", "4a", 0, 0, 0.25], ["Ba", "8h", 0.1799, 0.6799, 0], ["Ti", "4b", 0, 0.5, 0.25], ["O", "4c", 0, 0, 0], ["O", "16l", 0.1391, 0.6391, 0.3427]], "relaxed_in": "r²SCAN", "starting_structure": "a calculated one from the Materials Project"}, "ground_state": {"method": "r²SCAN", "program": "dft", "energy_above_hull_meV_per_atom": 0, "magnetic_order": "none"}, "notes_on_the_results": {"notes": ["The valence band comes within 0.02 eV of its top at the zone-boundary point k = (0, 0, 1) too.", "Holes, whose edge lies at Γ: 0.97 mₑ in the ab plane and over 110 along c, with a harmonic mean of 1.45. Their band comes within 0.02 eV of that edge at the zone-boundary point k = (0, 0, 1), where the gap counts as direct. Their density-of-states mass, with all bands and valleys, is 8.32 mₑ. Two bands meet at the edge."]}, "run_times": {"this_property": ["r²SCAN single point with band energies, 2 runs (18 atoms, 32 k-points): 10 s (bands at 1 k-point) and 14 s (bands at 27 k-points) on 4 vCPUs.", "r²SCAN single point with band energies, 5 runs (18 atoms, 32 k-points): from 37 s (bands at 320 k-points) to 52 s (bands at 257 k-points) on 16 vCPUs, summing to 3.9 min.", "BoltzTraP2, band interpolation and Boltzmann transport (18 atoms, 5 bands, 658 irreducible k-points): 15 s on 4 vCPUs (AMD EPYC).", "Together these used 65 vCPU-minutes."]}}